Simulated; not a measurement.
{"formula": "CaRuO3", "space_group": "P6_322", "property": "piezoelectric response", "method": {"name": "PBEsol+U (U = 3.5 eV on Ru), from the Berry phases and stresses of strained cells, the Born charges and the vibrations at Γ, at 0 K, in its magnetic order", "program": "dft", "known_error": "In our tests of r²SCAN on three crystals like wurtzite, d₃₃ was 2 to 20% from the measured one, and a soft crystal's coefficients, or those whose electrons' and atoms' parts largely cancel, can be much further off; none of those tests was on a magnet or was in PBEsol+U."}, "notes": ["The coefficients are the independent ones of one domain, in Voigt's notation, with x along a and y in the plane of a and b. e is for a held strain, and d for a free crystal.", "HSE06, or a U, can also open a gap in a crystal that is really a metal, and an insulator's response then doesn't apply to it.", "The remaining notes are on the crystal's structure and ground state.", "Without a U, r²SCAN can turn an insulating oxide or halide with moments into a metal.", "r²SCAN can give a metal moments that are too large, or that the real one lacks, and can choose the wrong order."], "caution": "Some of these results are doubtful; see the notes after them.", "structure": {"cell": {"a": 5.505, "c": 5.085}, "sites": [["Ca", "2c", "1/3", "2/3", 0.25], ["Ru", "2b", 0, 0, 0.25], ["O", "6g", 0.7191, 0, 0]], "relaxed_in": "r²SCAN", "starting_structure": "a calculated one from the Open Quantum Materials Database"}, "values": {"largest_longitudinal_e_C_per_m2": 0.04, "largest_longitudinal_d_pC_per_N": 0.2, "largest_shear_d_pC_per_N": 3.2, "size_of_hydrostatic_d_pC_per_N": 0.0, "largest_longitudinal_g_mV_m_per_N": 1.9, "largest_thickness_coupling_k2_percent": 0.0, "largest_shear_thickness_coupling_k2_percent": 0.1, "largest_clamped_film_e31f_C_per_m2": 0.17, "largest_harvesting_figure_GPa": 0.3, "e_C_per_m2": {"e14": 0.04, "e25": 0.03, "e36": -0.17}, "d_pC_per_N": {"d14": 1.3, "d25": 0.8, "d36": -3.2}, "elastic_constants_GPa": {"C11": 264, "C12": 67.1, "C13": 63.7, "C22": 151, "C23": 79.8, "C33": 149, "C44": 33.8, "C55": 42.2, "C66": 53.1}}, "ground_state": {"method": "r²SCAN", "program": "dft", "energy_above_hull_meV_per_atom": 66, "magnetic_order": "antiferromagnetic", "kind_of_order_is_decided_in_this_method": false}, "notes_on_the_results": {"notes": ["In r²SCAN the gap is under 0.3 eV, so the crystal was relaxed again in PBEsol+U, with a U of 3.5 eV on Ru. These results are for that crystal, and the structure that is given is the one from which it began. The new cell is 0.7% smaller, with the space group P2_12_12, and its gap on the k-mesh is 0.49 eV. Any axes, sites and symmetries in these results are that group's. Part of any difference from a crystal whose values are in another functional is then the functional's.", "The longitudinal e is largest in size along (x, y, z) = (0.58, 0.58, 0.58), at −0.04 C/m². Of that, −0.02 comes from the electrons with the atoms held, and −0.02 from the atoms' shifts.", "A plate's most nearly longitudinal thickness vibration has a coupling k² of under 0.1%, however the plate is cut. A shear thickness vibration's k² is up to 0.1%, with the normal along (x, y, z) = (0.00, 0.68, 0.73). Its motion is along (x, y, z) = (1.00, 0.00, 0.00), with an e of 0.07 C/m² in size and a stiffness at zero field of 47.3 GPa. The static permittivity along that normal is 9.8.", "In a film that its substrate holds in the plane, the transverse coefficient e₃₁,f, which is the charge on its faces for a stretch in the plane, is up to 0.17 C/m² in size, with the film's normal along c. With that normal, e₃₁,f is −0.17 C/m² for a stretch along (x, y, z) = (0.71, 0.71, 0.00), against +0.17 for one across that. Of the −0.17, −0.10 comes from the electrons with the atoms held, and −0.07 from the atoms' shifts, to which the vibration at 227 cm⁻¹ (77% Ca and 15% Ru, by kinetic energy) gives −0.17. The harvesting figure e₃₁,f²/ε is up to 0.3 GPa, with the normal along c, where the film's relative permittivity is 9.5.", "In size, the largest longitudinal d is 0.2 pC/N, along (x, y, z) = (0.58, 0.58, 0.58). The largest voltage coefficient g of a plate with electrodes on its faces, which is d over the free crystal's permittivity, both along its normal, is 1.9 mV m/N, along (x, y, z) = (0.47, 0.62, 0.63). The largest shear coefficient of any cut is 3.2 pC/N in size, with the field along c, and the shear in the plane normal to the field. The crystal isn't polar, so an equal pressure on all sides gives no polarisation.", "In PBEsol+U the crystal relaxed again into space group P2_12_12. So the given structure's own values may differ.", "The crystal has no gap in r²SCAN, and a separate run found one of 0.94 eV in HSE06. That gap is from a start with the d or f orbitals filled another way, which ends 13 meV per atom below the usual start, with no atom moved. A run from such a start needn't keep the magnetic order.", "The remaining notes are on the crystal's structure and ground state.", "The crystal lies 66 meV per atom above another structure of this formula, a measured one (COD 1533864) in space group Pnma.", "The magnetic order is undecided, since the lowest states are too close to rank with confidence.", "The ground state leaves out spin–orbit coupling, which is strong on Ru, and can change or remove the moments, and with them the order and any gap."]}, "run_times": {"this_property": ["PBEsol+U single point, 17 runs (20 atoms, spin-polarised): from 20 s (18 k-points, light settings) to 58 s (36 k-points) on 4 vCPUs (AMD EPYC), summing to 9.2 min.", "PBEsol+U single point, 2 runs (20 atoms, spin-polarised): 33 s (144 k-points) and 44 s (150 k-points) on 16 vCPUs (AMD EPYC).", "PBEsol+U search for the lowest filling of the orbitals, 3 runs (20 atoms, 12 k-points, spin-polarised, light settings): 24 s to 5.4 min each on 4 vCPUs (AMD EPYC), summing to 9.7 min.", "PBEsol+U relaxation, 2 runs (20 atoms, 72 k-points, spin-polarised): 37 s (6 steps) and 46 s (7 steps) on 16 vCPUs (AMD EPYC).", "PBEsol+U single point with band energies, 2 runs (20 atoms, 150 k-points, spin-polarised): 40 s (bands at 34 k-points) and 1.7 min (bands at 160 k-points) on 16 vCPUs (AMD EPYC).", "PBEsol+U DFPT Γ-point phonons, permittivity and Born charges with their ground state (20 atoms, 90 k-points, 480-point k-mesh for the field's response in a reduced basis, spin-polarised): 62 min on 16 vCPUs (AMD EPYC).", "PBEsol+U single point with Berry-phase polarisation, 7 runs (20 atoms, 405 k-points, spin-polarised): 3.8 to 9.5 min each on 16 vCPUs (AMD EPYC), summing to 47 min.", "Together these used 32 vCPU-hours."]}}